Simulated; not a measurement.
{"formula": "Na2YNpO6", "space_group": "P2_1/c", "property": "Bader charges", "method": {"name": "r²SCAN, with Bader's analysis of the density", "program": "our DFT code", "known_error": "In our tests on over 100 crystals, our DFT code's and VASP's mean charges of an element differed by 0.01 e in the median, and by about 0.3 e at most, in perchlorates, where our DFT code's match a calculation with all the electrons."}, "notes": ["A Bader charge is not an oxidation state: in a salt it's usually smaller, and in an alloy it also counts how the atoms share the space.", "Our own script averages the atoms' charges, and gives any maximum of the density on a bond between two like atoms of a non-metal or metalloid to those atoms.", "The values leave out spin–orbit coupling.", "The remaining notes are on the crystal's structure and ground state.", "Where empty 5f levels set the gap, that in r²SCAN can be far narrower than a hybrid functional's, and we haven't tested it against measurement.", "With spin–orbit coupling a gap in r²SCAN is usually too narrow, so it needn't be nearer the real one than the gap without."], "values": {"mean_charges_e": {"Na": 0.89, "Y": 2.26, "Np": 2.94, "O": -1.16}, "mean_basin_volumes_Å3": {"Na": 8.5, "Y": 12.5, "Np": 13.1, "O": 15.6}}, "structure": {"cell": {"a": 5.691, "b": 5.854, "c": 9.959, "beta": 124.85}, "sites": [["Na", "4e", 0.2392, 0.0418, 0.7481], ["Y", "2a", 0, 0, 0], ["Np", "2d", 0.5, 0, 0.5], ["O", "4e", 0.1619, 0.1852, 0.4497], ["O", "4e", 0.2625, 0.7148, 0.443], ["O", "4e", 0.3667, 0.0397, 0.2651]], "relaxed_in": "r²SCAN", "starting_structure": "a calculated one from the Alexandria database"}, "ground_state": {"method": "r²SCAN", "program": "our DFT code", "energy_above_hull_meV_per_atom": 42, "magnetic_order": "none"}, "run_times": {"this_property": ["Our DFT code, r²SCAN single point with Bader charges (20 atoms, 150 k-points): 20 s on 16 vCPUs (Intel Xeon)."]}}